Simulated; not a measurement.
{"formula": "TbGa3", "space_group": "P6_3/mmc", "property": "orbital make-up of the electronic states", "method": {"name": "r²SCAN, with Löwdin's projections of the states", "program": "our DFT code", "known_error": "In our tests on 61 crystals, our DFT code and VASP agreed within 0.05 eV on a centre and 1 point on a share nine times in ten, but another choice of orbitals often changes a share by 10 to 60% of itself, and typically moves a centre by 0.1 eV, or by 0.3 for an early metal's d and 0.7 for a metal's p."}, "notes": ["Our DFT code projects the states on free atoms' orbitals, made orthogonal by Löwdin's method, and our own script averages over energy, so counts and shares are approximate.", "A shell's centre is the mean energy of the middle 80% of its filled states, over all its element's atoms, and its marks are the means around their 10% and 90% points. Its count includes its share of the bonds, so a formally empty shell has one too.", "Energies are from the Fermi level, and states are counted down to −17 eV. A shell may have gaps between its marks, so its centre is a mean and needn't be a level. Weight in a distant band can pull a mark far out, and the centre too.", "Densities of states are of both spins, and are converged to about 5%, except beside narrow peaks and in dips. Those at the Fermi level are averaged over about 0.1 eV, so beside a steep edge they take in its tail.", "The rest of the states lies in shells that aren't named, such as most elements' outer s, or in no orbital, as between the atoms. Most metals' empty p shells aren't projected on, so their neighbours' counts and shares take in part of that weight.", "The d shell of Tb is wide enough to take in part of the neighbours' states, so its weight in the filled states and at the Fermi level can be too high.", "The remaining notes are on the crystal's structure and ground state.", "Tb is calculated as trivalent, with its 4f electrons held in the core, so their moment and levels are left out. Its PAW file is pslibrary's, regenerated with an added f projector that was set by agreement with VASP."], "structure": {"cell": {"a": 6.286, "c": 4.478}, "sites": [["Tb", "2c", "1/3", "2/3", 0.25], ["Ga", "6h", 0.8552, 0.7104, 0.25]], "relaxed_in": "r²SCAN", "starting_structure": "a calculated one from the Materials Project"}, "values": {"filled_shells": {"Tb 5d": {"electrons_per_atom": 2.3, "centre_eV": -2.54, "lower_mark_eV": -6.5, "upper_mark_eV": -0.6}, "Ga 4s": {"electrons_per_atom": 1.1, "centre_eV": -6.2, "lower_mark_eV": -10.4, "upper_mark_eV": -2.1}, "Ga 4p": {"electrons_per_atom": 2.0, "centre_eV": -3.52, "lower_mark_eV": -8.6, "upper_mark_eV": -0.8}}, "states_at_the_fermi_level_per_eV_per_atom": 0.25, "mean_states_per_eV_per_atom_in_ranges_from_the_fermi_level": {"−1.5 to 0 eV": 0.42, "−0.3 to 0 eV": 0.24, "0 to 0.3 eV": 0.26, "0 to 1.5 eV": 0.29}, "shares_at_the_fermi_level_percent": {"Ga 4p": 51, "Tb 5d": 38, "Ga 4s": 9, "the rest": 3}, "states_at_the_fermi_level_per_eV_per_atom_of_its_element": {"Tb 5d": 0.37, "Ga 4s": 0.03, "Ga 4p": 0.17}}, "ground_state": {"method": "r²SCAN", "program": "our DFT code", "energy_above_hull_meV_per_atom": 0, "magnetic_order_without_4f_moments": "none"}, "notes_on_the_results": {"notes": ["Within 1.5 eV of the Fermi level the density of states, per eV and atom and averaged over about 0.1 eV, is highest (0.62) at −1.40 eV. It stays above half of that from −2.88 to −0.43 eV, which reaches beyond those 1.5 eV. Within 1.5 eV of the Fermi level it is lowest (0.17) at +0.60 eV."]}, "run_times": {"this_property": ["Our DFT code, r²SCAN single point with density of states (8 atoms, 392 k-points, 2,160-point k-mesh for the density of states): 32 s on 4 vCPUs (AMD EPYC)."]}}